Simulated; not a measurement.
{"material": "amorphous Y₀.₈Ga₀.₂O₁.₅ on monolayer MoS₂", "family": "amorphous insulators on monolayer channels", "design": {"channel": "MoS2", "host": "Y", "guest": "Ga", "share": 0.2, "nitrogen": 0}, "what": "one periodic stack of amorphous Y₀.₈Ga₀.₂O₁.₅ and monolayer MoS₂, with two interfaces", "formula": "Ga9Mo12Y37H8O73S24", "method": "A stack is periodic, with one perfect trigonal prismatic sheet of 12 formula units between the two faces of a film of the insulator. The film was melted and quenched alone by the learned potential PET-MAD, with every mass set to 25 u, and four hydrogens on each face, which extra anions balance (two H₂O in an oxide). Restraints kept it within 21 Å, the anions apart, and each hydrogen on an anion near its face. That potential, with D3's dispersion, laid the sheet on the film and set the stack's height. Then r²SCAN+rVV10 relaxed its atoms for up to about eight steps at Γ, and r²SCAN at one other k-point lined up the sheet and the film's middle by the potentials at their atoms. The insulator's edges are medians over 6 cells of the glass alone, which PET-MAD quenched and r²SCAN relaxed. They are from PBE0 with 1/ε∞ of exact exchange, in one snapshot of PET-MAD's zero-point and 300 K vibrations. The sheet is cut from the 2H crystal, as r²SCAN+rVV10 relaxes that. Its edges are the free sheet's in HSE06, each moved as spin–orbit coupling moves r²SCAN's. The code is our DFT code, but for the crystal, the spin–orbit shifts and the glass's ε∞, which are VASP's.", "check_against_measurements": {"summary": "This method failed its check, against 20 barriers for holes by photoemission on MoS₂ and WS₂ of one or more layers. A change of insulator was 1.31 eV off (root mean square), where 0.5 was allowed and predicting no change gives 1.28. The values were 1.0 eV off, and the worst, one each of TiO₂ and ZnO, 2.5 eV. Three changes of channel on silica were 0.95 eV off, against 0.57. Six conduction edges by internal photoemission were from 0.4 eV too low to 1.4 eV too high. These figures are from before hydrogen was tethered to the anions in the melt. The channel's gap, which the barrier for electrons subtracts, is unchecked, as are the density, the permittivity and the bonds.", "properties": {}}, "caveats": ["The barriers rest on the dipoles of the film's faces, which the potential and the assumed amount of hydrogen set, and the standard errors leave that out. The potential feels no long-range field, and nothing keeps a film unpolarised. So a stack's barriers are for the film's middle, between faces whose own can differ by 2 eV. An insulator that is grown on a sheet may meet it quite differently, and its screening of the sheet's gap isn't included.", "A stack has a gap if r²SCAN gives it over 0.3 eV at its one k-point. The others are averaged in, and the mean is unsound if they are the majority.", "By our own rule, a cell is partly crystallised if its cations' strongest Bragg peak is over half a perfect crystal's. Glassy ones have 0.15 to 0.4 of it, and some lie between.", "The hybrid's gaps of these glasses can miss those of real films by about 2 eV either way. Silica's is 9.9 eV against a measured 8.9 (Afanas'ev and Stesmans, 2000).", "The quick quench leaves defects in some films, such as molecules of water, or silicon with under four anions."], "this_stack": {"electron_barrier_ev": 2.875, "hole_barrier_ev": 0.571, "r2scan_gap_at_one_k_point_ev": 1.619}, "mean_of_all_stacks": {"electron_barrier_ev": 3.084, "hole_barrier_ev": 0.362, "percent_with_a_gap": 100.0}, "partly_crystallised": false, "strongest_bragg_peak_of_the_cations": 0.212, "closest_pair_across_without_hydrogen": {"atoms": "S–O", "angstrom": 2.88}, "hydrogens_on_no_anion": 0, "oxygens_with_two_or_more_hydrogens": 0, "quench_ps": 14.7, "structure_from_learned_potential": {"lattice_angstrom": [[11.0, 0.0, 0.0], [-5.5, 9.526, 0.0], [0.0, 0.0, 24.641]], "sites_fractional": [["Mo", 0.1645, 0.6725, 0.0517], ["S", 0.8287, 0.3381, 0.9897], ["S", 0.8319, 0.341, 0.1161], ["Mo", 0.3305, 0.007, 0.0527], ["S", 0.996, 0.6722, 0.989], ["S", 0.9978, 0.6735, 0.1127], ["Mo", 0.1638, 0.174, 0.053], ["S", 0.828, 0.8392, 0.9901], ["S", 0.832, 0.8408, 0.1165], ["Mo", 0.3297, 0.5069, 0.0539], ["S", 0.9967, 0.1725, 0.9899], ["S", 0.9978, 0.1743, 0.1162], ["Mo", 0.4974, 0.8405, 0.0538], ["S", 0.1649, 0.5059, 0.9893], ["S", 0.1626, 0.5078, 0.1158], ["Mo", 0.4975, 0.3404, 0.0553], ["S", 0.1653, 0.0087, 0.9893], ["S", 0.1628, 0.0067, 0.1144], ["Mo", 0.6633, 0.6727, 0.0542], ["S", 0.3329, 0.3412, 0.9914], ["S", 0.3293, 0.3402, 0.1178], ["Mo", 0.8307, 0.0068, 0.0535], ["S", 0.4971, 0.673, 0.9909], ["S", 0.4962, 0.674, 0.1168], ["Mo", 0.6647, 0.173, 0.054], ["S", 0.3322, 0.841, 0.9896], ["S", 0.3279, 0.8395, 0.1159], ["Mo", 0.8284, 0.5046, 0.0525], ["S", 0.499, 0.1759, 0.9911], ["S", 0.4968, 0.1714, 0.1171], ["Mo", 0.9968, 0.8409, 0.0516], ["S", 0.6598, 0.5047, 0.9914], ["S", 0.6654, 0.5074, 0.1175], ["Mo", 0.9975, 0.3401, 0.0526], ["S", 0.6639, 0.0068, 0.9908], ["S", 0.6648, 0.0065, 0.1171], ["O", 0.7133, 0.2746, 0.3999], ["O", 0.1685, 0.976, 0.2274], ["O", 0.4411, 0.6879, 0.6446], ["O", 0.6863, 0.2121, 0.5179], ["O", 0.3189, 0.706, 0.3772], ["Ga", 0.0713, 0.8351, 0.8109], ["Ga", 0.4256, 0.2166, 0.6349], ["Y", 0.4683, 0.6914, 0.738], ["Y", 0.5093, 0.3764, 0.7405], ["Y", 0.5855, 0.9512, 0.6461], ["Y", 0.342, 0.3375, 0.2536], ["O", 0.8582, 0.4843, 0.6545], ["Y", 0.3703, 0.9882, 0.2533], ["O", 0.2264, 0.0859, 0.5025], ["Y", 0.0978, 0.669, 0.3721], ["O", 0.5492, 0.0633, 0.3203], ["O", 0.4919, 0.1673, 0.7043], ["Y", 0.6082, 0.985, 0.5075], ["O", 0.9069, 0.8512, 0.6648], ["O", 0.1415, 0.3737, 0.3918], ["O", 0.7166, 0.1849, 0.6296], ["Y", 0.5733, 0.5795, 0.4886], ["O", 0.2964, 0.0311, 0.6196], ["O", 0.2291, 0.8841, 0.3249], ["O", 0.4495, 0.8819, 0.5738], ["O", 0.4046, 0.165, 0.3934], ["O", 0.2249, 0.9747, 0.7705], ["Y", 0.8375, 0.9532, 0.4173], ["Y", 0.5081, 0.2441, 0.4748], ["O", 0.7135, 0.4803, 0.2869], ["Y", 0.0573, 0.5758, 0.6127], ["O", 0.2154, 0.6585, 0.5437], ["Y", 0.2634, 0.2648, 0.3881], ["O", 0.0877, 0.9656, 0.8633], ["Y", 0.5214, 0.5382, 0.6246], ["O", 0.9104, 0.8511, 0.4828], ["O", 0.7722, 0.5583, 0.8781], ["O", 0.4308, 0.0128, 0.4809], ["Y", 0.9151, 0.2017, 0.5782], ["O", 0.1683, 0.3206, 0.8609], ["Y", 0.3753, 0.9524, 0.3961], ["O", 0.5571, 0.7676, 0.3259], ["O", 0.0282, 0.5384, 0.4436], ["O", 0.6562, 0.8985, 0.7202], ["Y", 0.6934, 0.9577, 0.2714], ["O", 0.2183, 0.4451, 0.259], ["Y", 0.7219, 0.37, 0.8416], ["Y", 0.0356, 0.3083, 0.3086], ["O", 0.7012, 0.4729, 0.4821], ["O", 0.088, 0.7299, 0.6875], ["O", 0.2055, 0.549, 0.7401], ["Y", 0.6782, 0.6507, 0.3214], ["O", 0.592, 0.9495, 0.4145], ["Ga", 0.8664, 0.1977, 0.8068], ["O", 0.0827, 0.3289, 0.5123], ["O", 0.0621, 0.0276, 0.3944], ["O", 0.3988, 0.6681, 0.8279], ["O", 0.9933, 0.7004, 0.2326], ["O", 0.1501, 0.8256, 0.4461], ["O", 0.5943, 0.3923, 0.6534], ["O", 0.3214, 0.3157, 0.6437], ["O", 0.1264, 0.701, 0.8101], ["Y", 0.8771, 0.3196, 0.4661], ["Y", 0.3627, 0.6602, 0.2802], ["Y", 0.2183, 0.1774, 0.809], ["O", 0.8576, 0.1757, 0.244], ["O", 0.4497, 0.4102, 0.3338], ["Y", 0.151, 0.3259, 0.6975], ["O", 0.7343, 0.9615, 0.582], ["Ga", 0.3806, 0.6859, 0.5722], ["Y", 0.2649, 0.9069, 0.5436], ["O", 0.317, 0.3773, 0.7619], ["Y", 0.1623, 0.5101, 0.8278], ["O", 0.6636, 0.7183, 0.4108], ["O", 0.3838, 0.3784, 0.4636], ["O", 0.9221, 0.2286, 0.7321], ["Y", 0.1355, 0.9554, 0.6828], ["O", 0.8325, 0.093, 0.3468], ["O", 0.443, 0.2073, 0.2558], ["Y", 0.2219, 0.5186, 0.4676], ["O", 0.7354, 0.4464, 0.7606], ["Ga", 0.0955, 0.9582, 0.4572], ["O", 0.9149, 0.4636, 0.5441], ["Ga", 0.5065, 0.7537, 0.4002], ["Ga", 0.1999, 0.7176, 0.7389], ["Ga", 0.6888, 0.1123, 0.3724], ["O", 0.3877, 0.5243, 0.5525], ["Y", 0.8314, 0.6392, 0.7054], ["Y", 0.0482, 0.9395, 0.3051], ["Y", 0.4529, 0.0463, 0.7758], ["O", 0.9184, 0.7981, 0.7708], ["O", 0.6028, 0.6016, 0.7126], ["O", 0.6828, 0.1679, 0.7946], ["Y", 0.7091, 0.3719, 0.5805], ["O", 0.9054, 0.0614, 0.8233], ["O", 0.3869, 0.847, 0.7293], ["O", 0.1027, 0.1131, 0.7276], ["O", 0.0619, 0.3814, 0.6295], ["O", 0.9242, 0.7065, 0.3431], ["O", 0.4579, 0.2385, 0.8152], ["O", 0.459, 0.7096, 0.4745], ["O", 0.4663, 0.8569, 0.2367], ["O", 0.0049, 0.4985, 0.3115], ["O", 0.9304, 0.3711, 0.8395], ["O", 0.1592, 0.1876, 0.3033], ["O", 0.6969, 0.6443, 0.5681], ["O", 0.0396, 0.1041, 0.5895], ["Ga", 0.9004, 0.5735, 0.2864], ["Y", 0.2405, 0.2685, 0.5492], ["Y", 0.8821, 0.8726, 0.5773], ["O", 0.8319, 0.094, 0.4755], ["O", 0.8232, 0.8623, 0.2865], ["Y", 0.8721, 0.969, 0.7424], ["Y", 0.7674, 0.2951, 0.7061], ["O", 0.5142, 0.584, 0.2443], ["O", 0.0353, 0.77, 0.5666], ["O", 0.4733, 0.2854, 0.5609], ["Y", 0.9319, 0.6424, 0.4939], ["Y", 0.5668, 0.2885, 0.3283], ["H", 0.5499, 0.6154, 0.2082], ["H", 0.8705, 0.2104, 0.2074], ["H", 0.1065, 0.8819, 0.2133], ["H", 0.9613, 0.6621, 0.1968], ["H", 0.4591, 0.6911, 0.8589], ["H", 0.092, 0.2659, 0.8855], ["H", 0.9982, 0.963, 0.8666], ["H", 0.785, 0.6439, 0.8931]]}, "structure_after_r2scan": {"lattice_angstrom": [[11.0, 0.0, 0.0], [-5.5, 9.526, 0.0], [0.0, 0.0, 24.641]], "sites_fractional": [["Mo", 0.1526, 0.7129, 0.0427], ["S", 0.8171, 0.3786, 0.9797], ["S", 0.8201, 0.3809, 0.1067], ["Mo", 0.3185, 0.0461, 0.0442], ["S", 0.9854, 0.7132, 0.979], ["S", 0.9864, 0.7146, 0.1048], ["Mo", 0.1528, 0.2134, 0.0443], ["S", 0.8181, 0.8789, 0.98], ["S", 0.8205, 0.88, 0.1072], ["Mo", 0.3194, 0.5459, 0.0444], ["S", 0.9855, 0.2117, 0.9803], ["S", 0.9851, 0.2137, 0.107], ["Mo", 0.4855, 0.8795, 0.0443], ["S", 0.154, 0.5456, 0.9795], ["S", 0.1512, 0.5462, 0.1065], ["Mo", 0.4864, 0.3798, 0.0453], ["S", 0.1544, 0.0492, 0.9808], ["S", 0.1514, 0.0462, 0.1073], ["Mo", 0.6525, 0.7125, 0.0444], ["S", 0.3212, 0.3798, 0.9814], ["S", 0.319, 0.3794, 0.1087], ["Mo", 0.8189, 0.0459, 0.0438], ["S", 0.4859, 0.7127, 0.981], ["S", 0.4858, 0.7129, 0.1078], ["Mo", 0.6524, 0.2124, 0.0442], ["S", 0.32, 0.8808, 0.9802], ["S", 0.3175, 0.8783, 0.1074], ["Mo", 0.8185, 0.5466, 0.0429], ["S", 0.4858, 0.2136, 0.9811], ["S", 0.4858, 0.2112, 0.108], ["Mo", 0.9865, 0.881, 0.0428], ["S", 0.6499, 0.5455, 0.981], ["S", 0.6545, 0.5471, 0.108], ["Mo", 0.9856, 0.3795, 0.0429], ["S", 0.6518, 0.0457, 0.9806], ["S", 0.6528, 0.0458, 0.1077], ["O", 0.7094, 0.2636, 0.405], ["O", 0.1565, 0.9386, 0.226], ["O", 0.4496, 0.6777, 0.6491], ["O", 0.6885, 0.2007, 0.5248], ["O", 0.321, 0.7009, 0.3783], ["Ga", 0.0755, 0.8127, 0.8191], ["Ga", 0.4104, 0.2062, 0.6362], ["Y", 0.478, 0.6773, 0.7422], ["Y", 0.5246, 0.3671, 0.7437], ["Y", 0.5999, 0.9372, 0.6501], ["Y", 0.3479, 0.3363, 0.2576], ["O", 0.8573, 0.486, 0.654], ["Y", 0.3663, 0.9776, 0.256], ["O", 0.2327, 0.0813, 0.5025], ["Y", 0.0975, 0.6626, 0.3741], ["O", 0.5534, 0.0563, 0.3228], ["O", 0.4141, 0.1394, 0.7102], ["Y", 0.6115, 0.9763, 0.5106], ["O", 0.9291, 0.8512, 0.6709], ["O", 0.1429, 0.3659, 0.3941], ["O", 0.7161, 0.1725, 0.6414], ["Y", 0.5757, 0.5725, 0.4912], ["O", 0.2877, 0.0215, 0.6168], ["O", 0.2311, 0.8796, 0.3276], ["O", 0.4559, 0.8741, 0.5783], ["O", 0.4063, 0.1579, 0.3957], ["O", 0.2354, 0.9503, 0.783], ["Y", 0.8408, 0.9477, 0.4208], ["Y", 0.5098, 0.2364, 0.4775], ["O", 0.7155, 0.4706, 0.2895], ["Y", 0.0578, 0.5711, 0.6145], ["O", 0.2202, 0.65, 0.548], ["Y", 0.2657, 0.2574, 0.3906], ["O", 0.0879, 0.9508, 0.8676], ["Y", 0.5277, 0.5269, 0.6266], ["O", 0.9162, 0.8476, 0.4865], ["O", 0.7707, 0.545, 0.8774], ["O", 0.4356, 0.0047, 0.4833], ["Y", 0.9158, 0.1936, 0.5809], ["O", 0.162, 0.2849, 0.8614], ["Y", 0.3774, 0.9444, 0.3988], ["O", 0.5607, 0.7608, 0.3278], ["O", 0.0295, 0.5333, 0.4465], ["O", 0.6691, 0.8814, 0.7237], ["Y", 0.6936, 0.9547, 0.2754], ["O", 0.222, 0.441, 0.2621], ["Y", 0.7314, 0.3551, 0.8412], ["Y", 0.0376, 0.3022, 0.3115], ["O", 0.7018, 0.4633, 0.4836], ["O", 0.0994, 0.7173, 0.693], ["O", 0.2133, 0.533, 0.7435], ["Y", 0.6853, 0.6466, 0.3221], ["O", 0.5958, 0.9412, 0.4173], ["Ga", 0.8638, 0.1711, 0.8136], ["O", 0.0867, 0.3295, 0.5183], ["O", 0.0633, 0.0198, 0.3957], ["O", 0.401, 0.6423, 0.8322], ["O", 0.9892, 0.6564, 0.2223], ["O", 0.153, 0.8187, 0.4479], ["O", 0.5828, 0.3665, 0.6573], ["O", 0.3141, 0.3124, 0.641], ["O", 0.1254, 0.6731, 0.8154], ["Y", 0.8764, 0.315, 0.4703], ["Y", 0.3644, 0.6553, 0.2835], ["Y", 0.2426, 0.163, 0.8124], ["O", 0.8596, 0.1699, 0.2454], ["O", 0.453, 0.4045, 0.3361], ["Y", 0.1612, 0.3095, 0.7022], ["O", 0.7436, 0.9563, 0.5848], ["Ga", 0.385, 0.6781, 0.5775], ["Y", 0.2676, 0.8958, 0.5449], ["O", 0.3308, 0.3661, 0.7657], ["Y", 0.1661, 0.4815, 0.8301], ["O", 0.6702, 0.7122, 0.4124], ["O", 0.3833, 0.3737, 0.4652], ["O", 0.947, 0.2094, 0.7436], ["Y", 0.1644, 0.9502, 0.6919], ["O", 0.8356, 0.0881, 0.3497], ["O", 0.4388, 0.1966, 0.2583], ["Y", 0.2254, 0.5132, 0.4697], ["O", 0.7547, 0.4335, 0.7602], ["Ga", 0.0991, 0.9518, 0.4586], ["O", 0.9136, 0.4542, 0.5473], ["Ga", 0.5103, 0.746, 0.4018], ["Ga", 0.2084, 0.702, 0.7454], ["Ga", 0.6914, 0.1051, 0.3763], ["O", 0.3962, 0.5218, 0.555], ["Y", 0.8434, 0.6364, 0.7091], ["Y", 0.0511, 0.9387, 0.3056], ["Y", 0.4641, 0.0394, 0.7746], ["O", 0.9238, 0.781, 0.7789], ["O", 0.6136, 0.5898, 0.7147], ["O", 0.6937, 0.1572, 0.7905], ["Y", 0.7062, 0.3575, 0.5863], ["O", 0.8869, 0.0272, 0.8333], ["O", 0.3961, 0.8343, 0.7341], ["O", 0.1187, 0.0986, 0.7355], ["O", 0.0271, 0.3613, 0.6458], ["O", 0.9315, 0.7035, 0.3375], ["O", 0.483, 0.2315, 0.8198], ["O", 0.4603, 0.6999, 0.4749], ["O", 0.4668, 0.851, 0.2385], ["O", 0.0057, 0.4898, 0.3149], ["O", 0.9335, 0.3472, 0.8455], ["O", 0.1622, 0.1812, 0.3044], ["O", 0.7049, 0.6387, 0.5712], ["O", 0.0435, 0.103, 0.5906], ["Ga", 0.9032, 0.5621, 0.2848], ["Y", 0.2434, 0.2624, 0.5491], ["Y", 0.8975, 0.8685, 0.583], ["O", 0.8355, 0.0912, 0.4777], ["O", 0.8255, 0.8593, 0.2869], ["Y", 0.8856, 0.9554, 0.7492], ["Y", 0.8335, 0.3097, 0.7062], ["O", 0.5181, 0.5802, 0.2455], ["O", 0.0383, 0.758, 0.5696], ["O", 0.4747, 0.285, 0.5626], ["Y", 0.9287, 0.6331, 0.4975], ["Y", 0.5679, 0.2793, 0.3308], ["H", 0.558, 0.6157, 0.2102], ["H", 0.8762, 0.2056, 0.2089], ["H", 0.0944, 0.841, 0.2144], ["H", 0.9579, 0.5947, 0.1915], ["H", 0.4604, 0.6788, 0.8636], ["H", 0.0736, 0.2176, 0.8779], ["H", 0.9992, 0.9518, 0.8679], ["H", 0.7641, 0.6274, 0.8705]]}, "definitions": "The barrier for holes is the channel's valence edge less the insulator's, and that for electrons is the insulator's conduction edge less the channel's. By our own rule, the glass's valence edge passes over one filled level for every 20 anions, which in oxides usually puts it 0.2 to 0.7 eV under the highest, and with nitrogen can put it further. Its conduction edge passes over up to as many empty levels that are spread over fewer than ten atoms.", "run_times": ["r²SCAN and HSE06 on the channel in our DFT code, 2 runs (3 to 12 atoms): 8 to 30 s each on 16 vCPUs (AMD EPYC, Intel Xeon).", "melt, quench and vibrations of the glass with PET-MAD, 6 runs (100 atoms): 1,269 to 1,953 s each on 4 vCPUs (AMD EPYC).", "r²SCAN relaxation of the glass in our DFT code, 6 runs (100 atoms): 99 to 642 s each on 16 vCPUs (AMD EPYC, Intel Xeon).", "levels of the glass in our DFT code, once with HSE06 and twice with dielectric-dependent PBE0, 6 runs (100 atoms): 203 to 307 s each on 16 vCPUs (AMD EPYC).", "melt and quench of the film with PET-MAD, 16 runs (127 atoms): 789 to 1,970 s each on 4 vCPUs (AMD EPYC, Intel Xeon).", "relaxation of the sheet on the film with PET-MAD and D3, 16 runs (163 atoms): 282 to 699 s each on 4 vCPUs (AMD EPYC, Intel Xeon).", "r²SCAN+rVV10 relaxation of the stack in our DFT code, 16 runs (163 atoms): 71 to 140 s each on 16 vCPUs (AMD EPYC)."]}